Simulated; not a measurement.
{"formula": "Zr3Cu2Zn", "space_group": "Cmmm", "property": "orbital make-up of the electronic states", "method": {"name": "r²SCAN, with Löwdin's projections of the states", "program": "our DFT code", "known_error": "In our tests on 61 crystals, our DFT code and VASP agreed within 0.05 eV on a centre and 1 point on a share nine times in ten, but another choice of orbitals often changes a share by 10 to 60% of itself, and typically moves a centre by 0.1 eV, or by 0.3 for an early metal's d and 0.7 for a metal's p."}, "notes": ["Our DFT code projects the states on free atoms' orbitals, made orthogonal by Löwdin's method, and our own script averages over energy, so counts and shares are approximate.", "A shell's centre is the mean energy of the middle 80% of its filled states, over all its element's atoms, and its marks are the means around their 10% and 90% points. Its count includes its share of the bonds, so a formally empty shell has one too.", "In our tests against measurement (in arXiv:1505.05245 and arXiv:2007.11150), r²SCAN put the d states of Zn and Cd 1.6 to 3.2 eV too high.", "Energies are from the Fermi level, and states are counted down to −12 eV, or −17 for Zr 4d and Zn 3d. A shell may have gaps between its marks, so its centre is a mean and needn't be a level. Weight in a distant band can pull a mark far out, and the centre too.", "Densities of states are of both spins, and are converged to about 5%, except beside narrow peaks and in dips. Those at the Fermi level are averaged over about 0.1 eV, so beside a steep edge they take in its tail.", "The rest of the states lies in shells that aren't named, such as most elements' outer s, or in no orbital, as between the atoms. Most metals' empty p shells aren't projected on, so their neighbours' counts and shares take in part of that weight.", "The remaining notes are on the crystal's structure and ground state.", "r²SCAN can give a metal moments that are too large, or that the real one lacks, and can choose the wrong order."], "values": {"filled_shells": {"Zr 4d": {"electrons_per_atom": 3.3, "centre_eV": -1.9, "lower_mark_eV": -4.4, "upper_mark_eV": -0.3}, "Cu 3d": {"electrons_per_atom": 9.6, "centre_eV": -3.35, "lower_mark_eV": -3.9, "upper_mark_eV": -2.5}, "Zn 3d": {"electrons_per_atom": 9.9, "centre_eV": -7.31, "lower_mark_eV": -7.4, "upper_mark_eV": -7.2}}, "states_at_the_fermi_level_per_eV_per_atom": 0.65, "mean_states_per_eV_per_atom_in_ranges_from_the_fermi_level": {"−1.5 to 0 eV": 0.8, "−0.3 to 0 eV": 0.77, "0 to 0.3 eV": 0.7, "0 to 1.5 eV": 0.73}, "shares_at_the_fermi_level_percent": {"Zr 4d": 70, "Cu 3d": 7, "the rest": 23}, "states_at_the_fermi_level_per_eV_per_atom_of_its_element": {"Zr 4d": 0.92, "Cu 3d": 0.13, "Zn 3d": 0.014}}, "structure": {"cell": {"a": 4.678, "b": 13.932, "c": 3.263}, "sites": [["Zr", "2a", 0, 0, 0], ["Zr", "4i", 0, 0.3283, 0], ["Cu", "4j", 0, 0.1591, 0.5], ["Zn", "2c", 0.5, 0, 0.5]], "relaxed_in": "r²SCAN", "starting_structure": "a calculated one from the Alexandria database"}, "ground_state": {"method": "r²SCAN", "program": "our DFT code", "energy_above_hull_meV_per_atom": 48, "magnetic_order": "ferromagnetic"}, "notes_on_the_results": {"notes": ["Within 1.5 eV of the Fermi level the density of states, per eV and atom and averaged over about 0.1 eV, is highest (1.05) at −0.70 eV. Within 1.5 eV of the Fermi level it is lowest (0.54) at +0.80 eV."]}, "run_times": {"this_property": ["Our DFT code, r²SCAN single point with density of states (6 atoms, 704 k-points, 4,500-point k-mesh for the density of states, spin-polarised): 29 s on 16 vCPUs (AMD EPYC)."]}}